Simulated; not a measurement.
{"formula": "LaAgPb", "space_group": "P6_3mc", "property": "Seebeck coefficient against doping and temperature", "of": {"carriers": "holes"}, "method": {"name": "Boltzmann equation at a constant relaxation time, on r²SCAN's bands with spin–orbit coupling", "program": "The DFT code and BoltzTraP2 26.3.1", "known_error": "In our tests on six undoped semimetals at 300 K, it had the wrong sign in four, and missed the measured coefficients by 9 to 177 μV/K. In later tests with the DFT code on ScAs and WSi₂, whose bands overlap by over 1 eV, it had the right signs, and missed their small coefficients by up to 7 μV/K. Our only test on a doped crystal whose bands overlap by over 0.1 eV in r²SCAN was Cu₃SbSe₄, which is really a semiconductor, and there it missed measured coefficients by up to 340 μV/K."}, "notes": ["BoltzTraP2 interpolated the bands from 670 k-points that symmetry leaves distinct, and misses further points near the edges by about 3 meV.", "Each mass is that of one parabolic band with as many holes and the same conductivity or Seebeck coefficient. Those are of the holes alone, and count the undoped crystal's own among them.", "The values without an axis are for grains of all orientations side by side.", "While one sign of carrier conducts, the coefficient depends on how the relaxation time changes with energy, and not on its length. The second set of values has scattering in proportion to the density of states, which in doped crystals missed measurements by more, nearly always falling short, and sometimes had the wrong sign. Among undoped semimetals it had the measured sign in CoSi, NbP, NbAs, TaAs and ScAs, but on r²SCAN's bands not in Fe₂VAl.", "Doping only moves the Fermi level in the static crystal's bands, which is crude at 10²¹ per cm³. Phonon drag and polarons are left out, and whether the crystal can be so doped or so heated isn't calculated."], "caution": "Some of these results are doubtful; see the notes after them.", "values": {"net_doping_per_cm3": [1e+18, 1e+19, 1e+20, 1e+21], "seebeck_coefficient_microvolt_per_K": {"300 K": [-39, -38, -10, 29], "600 K": [-43, -41, -17, 52], "900 K": [-36, -34, -15, 69]}, "seebeck_coefficient_with_scattering_by_density_of_states_microvolt_per_K": {"300 K": [93, 91, 39, 4], "600 K": [45, 43, 14, -8], "900 K": [20, 19, 4, -25]}, "seebeck_coefficient_by_axis_microvolt_per_K": {"a": {"300 K": [-32, -30, -7, 25], "600 K": [-33, -31, -12, 45], "900 K": [-25, -23, -9, 61]}, "c": {"300 K": [-83, -81, -29, 38], "600 K": [-100, -96, -41, 70], "900 K": [-80, -77, -37, 90]}}, "conductivity_over_relaxation_time_1e18_per_ohm_m_s": {"300 K": [18, 17, 15, 40], "600 K": [19, 19, 18, 39], "900 K": [22, 22, 22, 38]}, "conductivity_over_relaxation_time_by_axis_1e18_per_ohm_m_s": {"a": {"300 K": [23, 22, 20, 43], "600 K": [24, 24, 23, 42], "900 K": [27, 27, 26, 42]}, "c": {"300 K": [7.5, 7.3, 5.4, 33], "600 K": [9.4, 9.3, 8.1, 33], "900 K": [13, 13, 13, 31]}}, "undoped_seebeck_coefficient_microvolt_per_K": {"300 K": -39, "600 K": -44, "900 K": -36}, "undoped_seebeck_coefficient_with_scattering_by_density_of_states_microvolt_per_K": {"300 K": 93, "600 K": 45, "900 K": 20}, "undoped_seebeck_coefficient_by_axis_microvolt_per_K": {"a": {"300 K": -32, "600 K": -33, "900 K": -25}, "c": {"300 K": -84, "600 K": -100, "900 K": -81}}, "undoped_conductivity_over_relaxation_time_1e18_per_ohm_m_s": {"300 K": 18, "600 K": 19, "900 K": 22}, "undoped_conductivity_over_relaxation_time_by_axis_1e18_per_ohm_m_s": {"a": {"300 K": 23, "600 K": 24, "900 K": 27}, "c": {"300 K": 7.6, "600 K": 9.4, "900 K": 13}}, "undoped_carriers_of_each_sign_per_cm3": {"300 K": 9.8e+19, "600 K": 1.3e+20, "900 K": 2e+20}, "fermi_level_below_the_valence_band_top_eV": {"300 K": [0.57, 0.57, 0.61, 0.96], "600 K": [0.6, 0.61, 0.64, 0.95], "900 K": [0.64, 0.64, 0.67, 0.93]}, "conductivity_mass_in_electron_masses": {"300 K": [0.22, 0.22, 0.25, 0.71], "600 K": [0.27, 0.27, 0.31, 0.72], "900 K": [0.36, 0.36, 0.4, 0.74]}, "seebeck_mass_in_electron_masses": {"300 K": [0.13, 0.13, 0.13, 0.95], "600 K": [0.15, 0.15, 0.18, 0.88], "900 K": [0.24, 0.24, 0.28, 0.83]}, "highest_power_factor_over_relaxation_time_1e10_W_per_m_K2_s": {"300 K": 3.2, "600 K": 11, "900 K": 18}, "doping_at_that_power_factor_per_cm3": {"300 K": 1e+21, "600 K": 1e+21, "900 K": 1e+21}, "seebeck_coefficient_at_that_power_factor_microvolt_per_K": {"300 K": 29, "600 K": 52, "900 K": 69}, "overlap_of_these_bands_eV": 0.59}, "structure": {"cell": {"a": 4.905, "c": 7.951}, "sites": [["La", "2a", 0, 0, 0], ["Ag", "2b", "1/3", "2/3", 0.1978], ["Pb", "2b", "1/3", "2/3", 0.7832]], "relaxed_in": "r²SCAN", "starting_structure": "a calculated one from the Materials Project"}, "ground_state": {"method": "r²SCAN", "program": "dft", "energy_above_hull_meV_per_atom": 0, "magnetic_order": "none"}, "notes_on_the_results": {"notes": ["The undoped crystal's own electrons and holes change the coefficient by 10 μV/K or more up to 10²⁰ per cm³ at 300 K, up to 10²⁰ at 600 K and up to 10²⁰ at 900 K, and the second set's often at heavier doping and lower temperature too. Those values, of which some even have their sign reversed, hang on the overlap, and on giving electrons and holes the same relaxation time. r²SCAN can close a real gap.", "The bands have an overlap of 0.59 eV, against an overlap of 0.35 eV without spin–orbit coupling. A narrow gap or an overlap can change much with the method, and these results with it. r²SCAN puts empty f bands too low and filled ones too high, so these results would be unreliable if the narrow f bands of La lay near a band edge, which this calculation doesn't tell.", "Within 0.3 eV of their top, the valence bands have maxima at Γ (one valley).", "If the real crystal has a gap, even HSE06 may leave it too narrow or closed, since the structure was relaxed without one, which can move the bonds that set it.", "The undoped values hang on the overlap, and the coefficient above all on the assumption that electrons and holes have the same relaxation time. At 300, 600 and 900 K the two sets disagree even in its sign, so the bands alone don't settle it.", "The highest power factor is sought among the dopings of 10¹⁷ to 10²¹ per cm³ that give the coefficient the carriers' own sign, and leave the Fermi level within 0.5 eV of the overlap. At 300, 600 and 900 K it is still rising at one of those limits. At 300, 600 and 900 K its coefficient is under 100 μV/K in size, so the carriers' own conduction of heat would leave a poor thermoelectric.", "The remaining notes are on the crystal's structure and ground state.", "Learned potentials relaxed some other structures of this formula and put them higher, and DFT didn't calculate them, so one may still be lower.", "Spin–orbit coupling takes the ground state's density of states at the Fermi level from 0.07 to 0.10 per eV per atom."]}, "run_times": {"this_property": ["r²SCAN+SOC single point with band energies, 4 runs (6 atoms, 486 k-points): from 24 s (bands at 30 k-points) to 58 s (bands at 250 k-points) on 16 vCPUs (AMD EPYC), summing to 2.9 min.", "BoltzTraP2, band interpolation and Boltzmann transport (6 atoms, 24 bands, 670 irreducible k-points): 47 s on 4 vCPUs (AMD EPYC).", "BoltzTraP2, band interpolation and search for valleys (6 atoms, 24 bands, 670 irreducible k-points): 32 s on 4 vCPUs (AMD EPYC).", "Together these used 52 vCPU-minutes."]}}